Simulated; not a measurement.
{"formula": "BaPt2S3", "space_group": "P4_12_12", "property": "point defect", "of": {"defect": "interstitial H"}, "method": {"name": "HSE06 supercell at one k-point, with the atoms held where r²SCAN left them after a search in PBEsol, and corrected for its size", "program": "VASP 6.6.1, with our DFT code for the band gap and the permittivities, and pydefect 0.10.1 for the correction", "known_error": "Hydrogen's levels were 0.09 eV from measured ones on average in eight semiconductors."}, "notes": ["Charges from +1 to −1 were calculated, in a supercell of 48 atoms whose images lie 9.6 Å apart. There, at one mean-value k-point, away from Γ, VASP relaxed 13 defect structures with PBEsol, and then, with r²SCAN, the best at each charge that the defect held. A relaxation stops, often at its first step in the second functional, once it is predicted to gain under 4 meV more in the first or 8 meV in the second, and that gain is counted. One that runs out of steps may have up to 50 meV left. The size correction (after Kumagai and Oba) uses a static permittivity of 13.5 to 17.0 by axis.", "Only its likeliest places were calculated, so a lower one may have been missed. Only the nearest neighbours are listed, so longer bonds may be left out.", "The remaining notes are on the crystal's structure and ground state.", "The gap in r²SCAN is typically 20 to 30% too narrow, by our tests."], "caution": "Some of these results are doubtful; see the notes after them.", "values": {"host_band_gap_eV": 2.07, "stable_charges": [1, -1], "further_charges_may_be_stable": true, "transition_levels": [{"charges": "+1/-1", "above_valence_band_eV": 1.39, "below_conduction_band_eV": 0.68}]}, "structure": {"cell": {"a": 6.815, "c": 12.387}, "sites": [["Ba", "4a", 0.1768, 0.1768, 0], ["Pt", "8b", 0.0062, 0.25, 0.3749], ["S", "4a", 0.7444, 0.7444, 0], ["S", "8b", 0.165, 0.256, 0.7461]], "relaxed_in": "r²SCAN", "starting_structure": "a measured one from the Crystallography Open Database"}, "ground_state": {"method": "r²SCAN", "program": "our DFT code", "energy_above_hull_meV_per_atom": 0, "magnetic_order": "none"}, "notes_on_the_results": {"notes": ["VASP then ran HSE06 on three of the defect's structures and on the perfect cell, with the atoms held. Those are the states that were stable in r²SCAN or might become so, and the hybrid hasn't tested any other charge. The valence-band top is the perfect cell's highest level, moved by r²SCAN's step from its k-point to the true top, and the gap of 2.1 eV is HSE06's by our DFT code. These values leave out spin–orbit coupling, which narrows the ground state's gap by 0.02 eV.", "As the Fermi level rises through the gap, the defect's charge goes from +1 to −1. (+1/−1) lies 1.39 eV above the valence-band top and 0.68 eV below the conduction-band bottom. It takes more than one electron at once, but there the charge 0 lies 0.04 eV higher, so near that a negative U isn't shown.", "Counting from the valence-band top, the study from r²SCAN's energies, in the same gap, has (+1/0) at 1.25 eV; (0/−1) at 1.33 eV.", "At a charge of +1, it has 1 S at 1.35 Å. At a charge of −1, it has 1 Pt at 1.81 Å and 2 Ba at 2.58 to 2.62 Å.", "At a charge of −1 at least one starting structure didn't settle, or rearranged the whole cell, and is left out.", "Another form of this crystal is 4 meV per atom lower, so this one may be unstable to a distortion that this supercell can't hold."]}, "run_times": {"this_property": ["Our DFT code, r²SCAN single point (24 atoms, 16 k-points): 16 s on 4 vCPUs (AMD EPYC).", "Our DFT code, HSE06 single point with band energies (24 atoms, 32 k-points, bands at 3 k-points): 3.0 min on 32 vCPUs (AMD EPYC).", "Our DFT code, r²SCAN single point with band energies (24 atoms, 75 k-points, bands at 4 k-points): 16 s on 16 vCPUs (AMD EPYC).", "Our DFT code, r²SCAN DFPT Γ-point phonons, permittivity and Born charges with their ground state (24 atoms, 36 k-points, further k-points of its own for the field's response): 3.7 min on 16 vCPUs (AMD EPYC).", "pydefect, finite-size charge corrections, 15 runs: 2 to 3 s each on 4 vCPUs (AMD EPYC), summing to 38 s.", "Its runs, timed or not, include those on the perfect crystal, and the semilocal search for the defect's structures."]}}